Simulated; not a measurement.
{"formula": "Ba7Ca2Mn3V2O20", "space_group": "R-3m", "property": "altermagnetism and spin splitting", "method": {"name": "r²SCAN+U (U = 1.7 eV on Mn and 1 eV on V)", "program": "dft", "known_error": "Its classing of a given order agreed with a second analysis for all 137 antiferromagnets in our tests, so it is as sure as the calculated order and structure."}, "notes": ["In the calculated order, spins are opposed in all of the Mn1–Mn2 pairs at 2.52 Å. An element's sites are numbered as they come in the structure. The real crystal's pattern can be another.", "The remaining notes are on the crystal's structure and ground state.", "In our tests on oxides, the gap in r²SCAN with a U missed measured ones by 0.5 eV on average, and was about as often too wide as too narrow.", "r²SCAN+U can choose the wrong magnetic order, or give one to a crystal that really has none."], "structure": {"cell": {"a": 5.839, "c": 51.516}, "sites": [["Ba", "3a", 0, 0, 0], ["Ba", "6c", 0, 0, 0.1456], ["Ba", "6c", 0, 0, 0.2264], ["Ba", "6c", 0, 0, 0.3885], ["Ca", "6c", 0, 0, 0.0746], ["Mn", "3b", 0, 0, 0.5], ["Mn", "6c", 0, 0, 0.451], ["V", "6c", 0, 0, 0.3029], ["O", "6c", 0, 0, 0.3355], ["O", "18h", 0.1462, 0.8538, 0.4768], ["O", "18h", 0.1527, 0.8473, 0.5689], ["O", "18h", 0.1594, 0.8406, 0.7088]], "relaxed_in": "r²SCAN+U (U = 1.7 eV on Mn and 1 eV on V)", "starting_structure": "a calculated one from the Materials Project"}, "values": {"is_altermagnet": false, "largest_spin_moment_within_a_sphere_μB": 2.56}, "ground_state": {"method": "r²SCAN+U", "program": "dft", "energy_above_hull_meV_per_atom": 0, "magnetic_order": "antiferromagnetic"}, "notes_on_the_results": {"notes": ["It isn't an altermagnet, since a translation takes one spin's atoms to the other's, which makes the two spins' bands the same at every k-point. None of the orders that were searched is one."]}}